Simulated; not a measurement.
{"formula": "Na3Y2PuTe6", "space_group": "C2/m", "property": "altermagnetism and spin splitting", "method": {"name": "r²SCAN+rVV10", "program": "dft", "known_error": "Its classing of a given order agreed with a second analysis for all 137 antiferromagnets in our tests, so it is as sure as the calculated order and structure."}, "notes": ["These values belong to the calculated collinear order, which may well not be the real one, and another order would have others.", "The values leave out spin–orbit coupling.", "The remaining notes are on the crystal's structure and ground state.", "A partly filled 5f shell has several states in r²SCAN, and a calculation can end in one that is up to 0.1 eV per atom above the lowest, with another gap and another ranking of the magnetic orders.", "The moments on plutonium are the spins alone, without the orbital moment, which opposes the spin and is usually as large or larger. The real moments on plutonium, and their order, may be quite different, or they may vanish. With five 5f electrons plutonium's real moment is about 1 μB at most, and with six it is zero, so a larger spin here doesn't mean a larger real moment.", "With moments on an open 5f shell, the gap in r²SCAN+rVV10 was typically one to two thirds of HSE06's in our tests, both without spin–orbit coupling, which may narrow them.", "r²SCAN+rVV10 can choose the wrong magnetic order, or give one to a crystal that really has none."], "values": {"is_altermagnet": false, "largest_spin_moment_within_a_sphere_μB": 4.96}, "structure": {"cell": {"a": 7.666, "b": 13.359, "c": 7.834, "beta": 109.24}, "sites": [["Na", "2a", 0, 0, 0], ["Na", "4g", 0, 0.3354, 0], ["Y", "4h", 0, 0.1668, 0.5], ["Pu", "2d", 0, 0.5, 0.5], ["Te", "4i", 0.2408, 0, 0.7368], ["Te", "8j", 0.2481, 0.3305, 0.737]], "relaxed_in": "r²SCAN+rVV10", "starting_structure": "a calculated one from the Alexandria database"}, "ground_state": {"method": "r²SCAN+rVV10", "program": "dft", "energy_above_hull_meV_per_atom": 0, "magnetic_order": "antiferromagnetic"}, "notes_on_the_results": {"notes": ["In the calculated order, spins are opposed in all of the Pu–Pu pairs at 7.67 Å and in half at 7.70 Å. The real crystal's pattern can be another.", "It isn't an altermagnet, since a translation takes one spin's atoms to the other's, which makes the two spins' bands the same at every k-point. None of the orders that were searched is one."]}}